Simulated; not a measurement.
{"material": "phosphorene on GeI₂", "family": "stacked monolayers of unlike semiconductors", "design": {"first": "GeI2", "second": "phosphorene"}, "what": "The band offsets of one monolayer on another. The barrier for an electron is the second sheet's conduction edge less the first's, and for a hole the first's valence edge less the second's. Where a sheet's two faces are of different elements, the one named last faces the other sheet. A polar sheet's free structure may be given either way up. No sheet's stability was tested. Structures are Cartesian, in Å.", "method": "Each free sheet is relaxed in r²SCAN+rVV10 within its structure type, after a rough relaxation in PBEsol. Its band edges against the vacuum are HSE06's, with r²SCAN's shift by spin–orbit coupling. A slightly strained common cell, relaxed in r²SCAN+rVV10, adds the dipole that joining makes. It stands for a twisted or incommensurate stack, on which the spacing and binding depend. The sheets' mixing of states and screening of each other are left out, as are excitons, and an alloy is one ordered cell. All is in VASP, without spin polarisation.", "check_against_measurements": {"summary": "No barrier for electrons was scored against a measurement in this family. Five between dichalcogenides of Mo, W or Pt were missed by 0.07 eV on average (Baranowski 2017, Li 2021, Catanzaro 2023, Zhao 2024, Zhang 2025). The one that was found for another sheet, from MoS₂ into BN, is converted from two measurements for holes that disagree (Xing 2020, Huberich 2026), and the calculation is 1.3 eV under their mean. The barrier for holes failed its check, mostly through doubtful measurements that it missed by up to 2.8 eV, as from WSe₂ into SnS₂ (Zribi 2019). It was 0.4 to 0.5 eV too small into BN from three dichalcogenides (Ulstrup 2019, Sushko 2020, Magorrian 2022), and 0.4 too large from MoSe₂ into PbI₂ (Xiao 2020). From WS₂ into GaS it is 0.97 eV, against 0.58 for stoichiometric GaS and 0.92 for a sulphur-poor film (Lu 2021). The least change below is a guess from those misses. No binding energy was checked.", "properties": {"barrier for electrons": {"bar": "unchecked", "least_change_taken_as_resolved": "0.6 eV"}}, "failed": {"barrier for holes": "an error in a change of 1.12 eV, against a bar of 0.35 and 1.07 for predicting no change, mostly through three doubtful measurements among nine"}}, "caution": "Some of these results are doubtful; see the notes after them.", "first": {"name": "GeI2", "formula": "GeI2", "structure_type": "octahedra, like CdI₂", "edges_against_the_facing_vacuum_eV": {"r2SCAN": {"valence": -6.037, "conduction": -3.591}, "HSE06": {"valence": -6.323, "conduction": -3.517}, "HSE06_with_spin_orbit_shift": {"valence": -6.225, "conduction": -3.56}}, "edges_in_this_cell's_zone": ["0.31 Å⁻¹ from Γ", "Γ"], "gap_eV": 2.665, "least_direct_gap_eV": 3.06, "vacuum_rise_from_far_to_facing_side_eV": -0.0, "before_relaxing": {"symbols": ["I", "Ge", "I"], "cell": [[3.7037, 0.0, 0.0], [-1.85185, 3.207498, 0.0], [0.0, 0.0, 16.922763]], "positions": [[-0.0, 2.138332, 7.0], [0.0, 0.0, 8.461381], [1.85185, 1.069166, 9.922763]]}, "relaxed": {"symbols": ["I", "Ge", "I"], "cell": [[4.22701, 0.0, 0.0], [-2.113505, 3.660698, 0.0], [0.0, 0.0, 17.496438]], "positions": [[-0.0, 2.440465, 7.0], [-0.0, 0.0, 8.748219], [2.113505, 1.220233, 10.496438]]}}, "second": {"name": "phosphorene", "formula": "P", "structure_type": "puckered, like black phosphorus", "edges_against_the_facing_vacuum_eV": {"r2SCAN": {"valence": -5.189, "conduction": -4.121}, "HSE06": {"valence": -5.442, "conduction": -3.887}, "HSE06_with_spin_orbit_shift": {"valence": -5.441, "conduction": -3.887}}, "edges_in_this_cell's_zone": ["0.09 Å⁻¹ from Γ", "Γ"], "gap_eV": 1.554, "least_direct_gap_eV": 1.555, "vacuum_rise_from_far_to_facing_side_eV": 0.0, "before_relaxing": {"symbols": ["P", "P", "P", "P"], "cell": [[3.2956, 0.0, 0.0], [0.0, 4.5368, 0.0], [0.0, 0.0, 16.0972]], "positions": [[0.0, 0.362944, 9.0972], [1.6478, 1.905456, 9.0972], [1.6478, 2.631344, 7.0], [0.0, -0.362944, 7.0]]}, "relaxed": {"symbols": ["P", "P", "P", "P"], "cell": [[3.280529, 0.0, 0.0], [0.0, 4.582374, 0.0], [0.0, 0.0, 16.082284]], "positions": [[0.0, 0.414175, 9.082284], [1.640265, 1.877012, 9.082284], [1.640265, 2.705361, 7.0], [0.0, 4.168199, 7.0]]}}, "alignment": "type I, with both carriers lowest in phosphorene", "barriers_from_first_into_second_eV": {"electron": -0.226, "hole": -0.885}, "stack": {"principal_strains": [[0.0004, -0.0145], [0.0152, -0.0004]], "spacing_A": 3.63, "rigid_binding_meV_per_A2": 13.87, "rise_of_second_sheet_by_the_dipole_eV": 0.101, "before_relaxing": {"symbols": ["I", "Ge", "I", "I", "Ge", "I", "I", "Ge", "I", "I", "Ge", "I", "I", "Ge", "I", "I", "Ge", "I", "I", "Ge", "I", "I", "Ge", "I", "I", "Ge", "I", "I", "Ge", "I", "I", "Ge", "I", "I", "Ge", "I", "P", "P", "P", "P", "P", "P", "P", "P", "P", "P", "P", "P", "P", "P", "P", "P", "P", "P", "P", "P", "P", "P", "P", "P", "P", "P", "P", "P", "P", "P", "P", "P", "P", "P", "P", "P", "P", "P", "P", "P", "P", "P", "P", "P", "P", "P", "P", "P"], "cell": [[11.021077, 0.0, 0.0], [3.157478, 16.609977, 0.0], [0.0, 0.0, 23.124722]], "positions": [[11.027765, 12.918871, 7.0], [10.241739, 15.225812, 8.748219], [8.666344, 13.380259, 10.496438], [7.090949, 11.534707, 7.0], [6.304924, 13.841648, 8.748219], [4.729529, 11.996094, 10.496438], [10.238395, 8.766377, 7.0], [9.45237, 11.073318, 8.748219], [7.876975, 9.227765, 10.496438], [3.154134, 10.150542, 7.0], [2.368108, 12.457483, 8.748219], [11.81379, 10.61193, 10.496438], [6.30158, 7.382212, 7.0], [5.515554, 9.689153, 8.748219], [3.940159, 7.8436, 10.496438], [9.449026, 4.613883, 7.0], [8.663, 6.920824, 8.748219], [7.087606, 5.07527, 10.496438], [2.364764, 5.998048, 7.0], [1.578739, 8.304989, 8.748219], [11.024421, 6.459435, 10.496438], [5.51221, 3.229718, 7.0], [4.726185, 5.536659, 8.748219], [3.15079, 3.691106, 10.496438], [8.659656, 0.461389, 7.0], [7.873631, 2.76833, 8.748219], [6.298236, 0.922776, 10.496438], [1.575395, 1.845553, 7.0], [0.789369, 4.152494, 8.748219], [10.235052, 2.306941, 10.496438], [7.880319, 15.687201, 7.0], [3.936815, 1.384165, 8.748219], [5.518898, 16.148589, 10.496438], [3.943503, 14.303036, 7.0], [0.0, 0.0, 8.748219], [12.60316, 14.764424, 10.496438], [11.647849, 15.020492, 14.042438], [10.766229, 13.002803, 14.042438], [11.121602, 12.252163, 16.124722], [13.258376, 11.618639, 16.124722], [8.629457, 13.636327, 14.042438], [7.747837, 11.618638, 14.042438], [8.103209, 10.867998, 16.124722], [10.239983, 10.234474, 16.124722], [10.595356, 9.483833, 14.042438], [9.713736, 7.466144, 14.042438], [10.069109, 6.715504, 16.124722], [12.205883, 6.08198, 16.124722], [5.611064, 12.252162, 14.042438], [4.729444, 10.234474, 14.042438], [5.084817, 9.483833, 16.124722], [7.221591, 8.850309, 16.124722], [7.576964, 8.099668, 14.042438], [6.695344, 6.081979, 14.042438], [7.050717, 5.331339, 16.124722], [9.187491, 4.697815, 16.124722], [9.542864, 3.947174, 14.042438], [8.661244, 1.929485, 14.042438], [9.016617, 1.178845, 16.124722], [11.15339, 0.545321, 16.124722], [2.592672, 10.867997, 14.042438], [12.732129, 8.850309, 14.042438], [2.066425, 8.099669, 16.124722], [4.203198, 7.466144, 16.124722], [4.558572, 6.715503, 14.042438], [3.676952, 4.697815, 14.042438], [4.032324, 3.947174, 16.124722], [6.169098, 3.31365, 16.124722], [6.524471, 2.563009, 14.042438], [5.642851, 0.54532, 14.042438], [9.155702, 16.404657, 16.124722], [11.292476, 15.771133, 16.124722], [1.540179, 5.331338, 14.042438], [11.679636, 3.31365, 14.042438], [1.013932, 2.56301, 16.124722], [3.150706, 1.929485, 16.124722], [3.506079, 1.178844, 14.042438], [5.781937, 15.771133, 14.042438], [6.137309, 15.020492, 16.124722], [8.274083, 14.386968, 16.124722], [3.645164, 16.404657, 14.042438], [13.784621, 14.386968, 14.042438], [3.118917, 13.636328, 16.124722], [5.255691, 13.002803, 16.124722]]}, "relaxed": {"symbols": ["I", "Ge", "I", "I", "Ge", "I", "I", "Ge", "I", "I", "Ge", "I", "I", "Ge", "I", "I", "Ge", "I", "I", "Ge", "I", "I", "Ge", "I", "I", "Ge", "I", "I", "Ge", "I", "I", "Ge", "I", "I", "Ge", "I", "P", "P", "P", "P", "P", "P", "P", "P", "P", "P", "P", "P", "P", "P", "P", "P", "P", "P", "P", "P", "P", "P", "P", "P", "P", "P", "P", "P", "P", "P", "P", "P", "P", "P", "P", "P", "P", "P", "P", "P", "P", "P", "P", "P", "P", "P", "P", "P"], "cell": [[11.021077, 0.0, 0.0], [3.157478, 16.609977, 0.0], [0.0, 0.0, 23.263599]], "positions": [[11.01942, 12.927512, 7.000212], [10.245204, 15.22581, 8.758089], [8.677362, 13.368131, 10.521386], [7.080758, 11.54214, 7.003171], [6.303758, 13.837998, 8.757099], [4.730444, 11.988127, 10.528913], [10.226591, 8.770127, 7.002762], [9.449649, 11.066229, 8.766711], [7.893281, 9.230139, 10.535335], [3.145314, 10.156084, 7.004097], [13.387109, 12.451152, 8.766229], [11.824942, 10.610474, 10.538574], [6.289798, 7.38647, 7.005032], [5.510758, 9.684646, 8.766478], [3.946489, 7.84513, 10.535877], [9.439329, 4.621208, 7.002531], [8.667133, 6.920561, 8.768783], [7.101354, 5.058714, 10.533928], [2.355446, 6.002702, 7.00501], [12.600441, 8.303101, 8.770079], [11.035786, 6.450349, 10.539475], [5.501971, 3.235476, 7.003661], [4.726756, 5.538437, 8.766644], [3.154171, 3.676205, 10.535108], [8.650586, 0.46099, 7.0], [7.874501, 2.774068, 8.768516], [6.316484, 0.920547, 10.526711], [1.568045, 1.847699, 7.00217], [11.810634, 4.155863, 8.771969], [10.247317, 2.298901, 10.537576], [7.871235, 15.689049, 7.002825], [3.934515, 1.390896, 8.762353], [5.52605, 16.148783, 10.521847], [3.936432, 14.308267, 7.002724], [0.000999, 0.004307, 8.761498], [12.613622, 14.756693, 10.52381], [11.652382, 15.026723, 14.162781], [10.756597, 13.005204, 14.151501], [11.130039, 12.252225, 16.230553], [2.228719, 11.617999, 16.237157], [8.634404, 13.644592, 14.178652], [7.741632, 11.62259, 14.156746], [8.112415, 10.865872, 16.236076], [10.233229, 10.233613, 16.237596], [10.598565, 9.484662, 14.155731], [9.702013, 7.465173, 14.160431], [10.075941, 6.713891, 16.238611], [1.175764, 6.08383, 16.236284], [5.622159, 12.260934, 14.170165], [4.726671, 10.235903, 14.152426], [5.090992, 9.488275, 16.236937], [7.211354, 8.852333, 16.250896], [7.580027, 8.098083, 14.174669], [6.68681, 6.08096, 14.178691], [7.060146, 5.324383, 16.25275], [9.181717, 4.694828, 16.232765], [9.549929, 3.9497, 14.145549], [8.650446, 1.927043, 14.153822], [9.022174, 1.181301, 16.237545], [0.121471, 0.547253, 16.232692], [2.602532, 10.871531, 14.154665], [1.704095, 8.851213, 14.14921], [2.072115, 8.099619, 16.233201], [4.193653, 7.471252, 16.246401], [4.569408, 6.717093, 14.172873], [3.676391, 4.698059, 14.173619], [4.040426, 3.948031, 16.251248], [6.15908, 3.310376, 16.239142], [6.526858, 2.562886, 14.154828], [5.633158, 0.537505, 14.173191], [9.162878, 16.402973, 16.256276], [11.285247, 15.77149, 16.245468], [1.553039, 5.33353, 14.157775], [0.655375, 3.315122, 14.154564], [1.02006, 2.562359, 16.236824], [3.141108, 1.930702, 16.233822], [3.514685, 1.177679, 14.153247], [5.779169, 15.763729, 14.176098], [6.144446, 15.023838, 16.259675], [8.265309, 14.385377, 16.263599], [3.655306, 16.405139, 14.154038], [2.757757, 14.385969, 14.160206], [3.125981, 13.634557, 16.242296], [5.247797, 13.003673, 16.251773]]}}, "notes_on_the_results": {"warnings": ["One barrier is too near zero for this method to settle the type of alignment."]}, "run_times": ["r²SCAN+rVV10 relaxation of a free sheet in VASP, on 8×8 k-points (3 atoms): 462 s on 16 vCPUs (AMD EPYC).", "r²SCAN and HSE06 bands of a free sheet in VASP, on 12×12 k-points (3 atoms): 121 s on 16 vCPUs (AMD EPYC).", "r²SCAN bands of a free sheet with spin–orbit coupling in VASP, on 24×24 k-points (3 atoms): 313 s on 16 vCPUs (AMD EPYC).", "r²SCAN+rVV10 relaxation of a free sheet in VASP, on 10×7 k-points (4 atoms): 327 s on 16 vCPUs (Intel Xeon).", "r²SCAN and HSE06 bands of a free sheet in VASP, on 14×10 k-points (4 atoms): 232 s on 16 vCPUs (AMD EPYC).", "r²SCAN bands of a free sheet with spin–orbit coupling in VASP, on 42×30 k-points (4 atoms): 852 s on 16 vCPUs (AMD EPYC).", "r²SCAN+rVV10 search for the stack's spacing in VASP, on 2×2 k-points (84 atoms): 2,468 s on 60 vCPUs (AMD EPYC).", "r²SCAN+rVV10 relaxation of the stack in VASP, on 2×2 k-points (84 atoms): 2,358 s on 60 vCPUs (AMD EPYC).", "r²SCAN+rVV10 energy and dipole of the stack in VASP, on 2×2 k-points (84 atoms): 936 s on 60 vCPUs (AMD EPYC).", "r²SCAN+rVV10 energy and dipole of the stack's lower sheet in VASP, on 2×2 k-points (36 atoms): 539 s on 60 vCPUs (AMD EPYC).", "r²SCAN+rVV10 energy and dipole of the stack's upper sheet in VASP, on 2×2 k-points (48 atoms): 382 s on 60 vCPUs (AMD EPYC)."]}